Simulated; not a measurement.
{"formula": "La4Ir2In5", "space_group": "P2/m", "property": "orbital make-up of the electronic states", "method": {"name": "r²SCAN, with Löwdin's projections of the states", "program": "our DFT code", "known_error": "In our tests on 61 crystals, our DFT code and VASP agreed within 0.05 eV on a centre and 1 point on a share nine times in ten, but another choice of orbitals often changes a share by 10 to 60% of itself, and typically moves a centre by 0.1 eV, or by 0.3 for an early metal's d and 0.7 for a metal's p."}, "notes": ["Our DFT code projects the states on free atoms' orbitals, made orthogonal by Löwdin's method, and our own script averages over energy, so counts and shares are approximate.", "A shell's centre is the mean energy of the middle 80% of its filled states, over all its element's atoms, and its marks are the means around their 10% and 90% points. Its count includes its share of the bonds, so a formally empty shell has one too.", "Energies are from the Fermi level, and states are counted down to −12 eV, or −17 for La 5d, In 5s and In 5p. A shell may have gaps between its marks, so its centre is a mean and needn't be a level. Weight in a distant band can pull a mark far out, and the centre too.", "Densities of states are of both spins, and are converged to about 5%, except beside narrow peaks and in dips. Those at the Fermi level are averaged over about 0.1 eV, so beside a steep edge they take in its tail.", "The rest of the states lies in shells that aren't named, such as most elements' outer s, or in no orbital, as between the atoms. Most metals' empty p shells aren't projected on, so their neighbours' counts and shares take in part of that weight.", "The d shell of La is wide enough to take in part of the neighbours' states, so its weight in the filled states and at the Fermi level can be too high.", "The f shell of La is empty in the free atom, so its count is mixed in from other states, and its weight in the filled states and at the Fermi level depends much on the projection.", "These states are calculated without spin–orbit coupling, which would split In 5p and Ir 5d."], "values": {"filled_shells": {"La 5d": {"electrons_per_atom": 2.1, "centre_eV": -2.38, "lower_mark_eV": -5.2, "upper_mark_eV": -0.4}, "La 4f": {"electrons_per_atom": 0.2, "centre_eV": -1.68, "lower_mark_eV": -3.6, "upper_mark_eV": -0.2}, "Ir 5d": {"electrons_per_atom": 8.0, "centre_eV": -2.46, "lower_mark_eV": -3.6, "upper_mark_eV": -1.3}, "In 5s": {"electrons_per_atom": 1.2, "centre_eV": -5.29, "lower_mark_eV": -7.2, "upper_mark_eV": -2.0}, "In 5p": {"electrons_per_atom": 1.9, "centre_eV": -2.06, "lower_mark_eV": -5.8, "upper_mark_eV": -0.3}}, "states_at_the_fermi_level_per_eV_per_atom": 0.59, "mean_states_per_eV_per_atom_in_ranges_from_the_fermi_level": {"−1.5 to 0 eV": 0.64, "−0.3 to 0 eV": 0.66, "0 to 0.3 eV": 0.62, "0 to 1.5 eV": 0.61}, "shares_at_the_fermi_level_percent": {"In 5p": 40, "La 5d": 35, "Ir 5d": 9, "La 4f": 5, "In 5s": 4, "the rest": 7}, "states_at_the_fermi_level_per_eV_per_atom_of_its_element": {"La 5d": 0.56, "La 4f": 0.084, "Ir 5d": 0.31, "In 5s": 0.047, "In 5p": 0.51}}, "structure": {"cell": {"a": 7.912, "b": 3.881, "c": 9.828, "beta": 93.77}, "sites": [["La", "2m", 0.2792, 0, 0.5535], ["La", "2m", 0.3303, 0, 0.1498], ["Ir", "2n", 0.4191, 0.5, 0.3556], ["In", "1b", 0, 0.5, 0], ["In", "2n", 0.0473, 0.5, 0.318], ["In", "2n", 0.3157, 0.5, 0.8444]], "relaxed_in": "r²SCAN", "starting_structure": "a calculated one from the Alexandria database"}, "ground_state": {"method": "r²SCAN", "program": "our DFT code", "energy_above_hull_meV_per_atom": 71, "magnetic_order": "none"}, "notes_on_the_results": {"notes": ["Within 1.5 eV of the Fermi level the density of states, per eV and atom and averaged over about 0.1 eV, is highest (0.73) at +0.45 eV. Within 1.5 eV of the Fermi level it is lowest (0.50) at +1.00 eV."]}, "run_times": {"this_property": ["Our DFT code, r²SCAN single point with density of states (11 atoms, 180 k-points, 1,071-point k-mesh for the density of states): 47 s on 16 vCPUs (AMD EPYC)."]}}